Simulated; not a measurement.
{"formula": "Rb6BaCl8", "space_group": "Fm-3m", "property": "orbital make-up of the electronic states", "method": {"name": "r²SCAN+rVV10, with Löwdin's projections of the states", "program": "our DFT code", "known_error": "In our tests on 61 crystals, our DFT code and VASP agreed within 0.05 eV on a centre and 1 point on a share nine times in ten, but another choice of orbitals often changes a share by 10 to 60% of itself, and typically moves a centre by 0.1 eV, or by 0.3 for an early metal's d and 0.7 for a metal's p."}, "notes": ["Our DFT code projects the states on free atoms' orbitals, made orthogonal by Löwdin's method, and our own script averages over energy, so counts and shares are approximate.", "A shell's centre is the mean energy of the middle 80% of its filled states, over all its element's atoms, and its marks are the means around their 10% and 90% points. Its count includes its share of the bonds, so a formally empty shell has one too.", "Energies are from the valence-band top, and states are counted down to −17 eV. A shell may have gaps between its marks, so its centre is a mean and needn't be a level. Weight in a distant band can pull a mark far out, and the centre too.", "The shares of the highest filled and the lowest empty state are means over any states that are degenerate with them. Those within 0.3 eV can differ, since a flatter band nearby can outweigh that state.", "The empty d shell of Ba is projected on for the shares, and not for the counts.", "The d shell of Ba is wide enough to take in part of the neighbours' states, so its weight in the filled states can be too high.", "These states are calculated without spin–orbit coupling, which would split Ba 5p and Rb 4p.", "The remaining notes are on the crystal's structure and ground state.", "The gap of a halide in r²SCAN+rVV10 is typically 25 to 35% too narrow, by our tests."], "caution": "Some of these results are doubtful; see the notes after them.", "values": {"filled_shells": {"Rb 4p": {"electrons_per_atom": 6.0, "centre_eV": -8.13, "lower_mark_eV": -8.2, "upper_mark_eV": -8.1}, "Ba 5p": {"electrons_per_atom": 6.0, "centre_eV": -9.81, "lower_mark_eV": -10.5, "upper_mark_eV": -9.7}, "Cl 3p": {"electrons_per_atom": 5.8, "centre_eV": -0.34, "lower_mark_eV": -0.7, "upper_mark_eV": -0.1}}, "shares_within_0.3_eV_of_the_valence_band_top_percent": {"Cl 3p": 97, "the rest": 2}, "shares_within_0.3_eV_of_the_conduction_band_bottom_percent": {"Cl 3p": 1, "the rest": 98}, "shares_of_the_highest_filled_state_percent": {"Cl 3p": 98, "the rest": 2}, "shares_of_the_lowest_empty_state_percent": {"the rest": 100}}, "structure": {"cell": {"a": 13.141}, "sites": [["Rb", "24d", 0, 0.25, 0.25], ["Ba", "4a", 0, 0, 0], ["Cl", "8c", 0.25, 0.25, 0.25], ["Cl", "24e", 0.231, 0, 0]], "relaxed_in": "r²SCAN+rVV10", "starting_structure": "a calculated one from the Alexandria database"}, "ground_state": {"method": "r²SCAN+rVV10", "program": "our DFT code", "energy_above_hull_meV_per_atom": 43, "magnetic_order": "none"}, "notes_on_the_results": {"notes": ["The highest energy at which Rb 4p holds most of the states is −8.04 eV, and the next band begins 7.10 eV above that. The highest energy at which Ba 5p holds most of the states is −9.79 eV, and the next band begins 1.45 eV above that.", "The rest of the states lies in shells that aren't named, such as most elements' outer s, or in no orbital, as between the atoms. At the conduction-band bottom it is so large that the named shells are a poor description. Most metals' empty p shells aren't projected on, so their neighbours' counts and shares take in part of that weight."]}, "run_times": {"this_property": ["Our DFT code, r²SCAN+rVV10 single point with density of states, 2 runs (15 atoms, 4×4×4 k-mesh, 8×8×8 k-mesh for the density of states): 18 to 41 s each on 16 vCPUs.", "Of these, the runs added for the analysis of the shells (methods run: r²SCAN+rVV10) used 4.8 vCPU-minutes.", "Of these, the runs added for the analysis of the band edges (methods run: r²SCAN+rVV10) used 11 vCPU-minutes.", "A calculation may also rest on runs that weren't added for it."]}}